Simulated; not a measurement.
{"material": "amorphous Si₆₂Al₂₆Y₁₂ oxynitride with 5% N", "family": "silicate, aluminate and oxynitride glasses", "design": {"Al": 26, "Mg": 0, "Sr": 0, "La": 0, "Y": 12, "Sc": 0, "Ta": 0, "Ti": 0, "nitrogen": 5}, "nominal_atomic_percent": {"Si": 22.42, "Al": 9.4, "Y": 4.34, "O": 60.65, "N": 3.19}, "method": "A learned potential (a NEP fitted to r²SCAN) cooled 16 melts of about 401 atoms from 3859 K at 7 K/ps in LAMMPS. Anions were kept from pairing in the melts, and any percentage of N in the name is of the anions. The densities and neighbours are the potential's, at 300 K, over the 16 that stayed amorphous. The mean coordination counts the anions around a cation, which lie within 2.4 Å of Al, 2.1 Å of Si and 3 Å of Y, or 0.1 Å more for nitrogen. The neighbours are counted in the same way. The rest are means over small cells, which the potential quenched faster. r²SCAN in the DFT code relaxed the atoms without spin, in a cell whose volume the potential had set, and HSE06 was run on the result. A gap lies between a cell's highest filled and lowest empty levels at Γ, so tail and defect states count. The formation energy is from the elements' crystals and O₂ and N₂ molecules, with no correction. The quench is many orders of magnitude faster than any real melt's, and the glass has no hydrogen or pores, so a deposited film may be denser or lighter. This composition may crystallise, unmix or lose nitrogen when it is really melted.", "check_against_measurements": {"summary": "This method's density was compared with 56 measurements on bulk silicate, aluminate and oxynitride glasses, of which 23 were new after the potential's last refit. It was 4% low on average and 11% low at worst, in the only glass with Ta, and a change between two glasses was off by 3.7% (root mean square). Only one glass had Ti, and every one with nitrogen also had Mg, Sr, Sc, Y or La. The number density is the same quantity over the known mean mass, so it has the same errors. No deposited film was compared, and nor was any gap, formation energy or coordination number.", "properties": {"density": {"bar": "met", "least_change_taken_as_resolved": "8%"}, "number density": {"bar": "met", "least_change_taken_as_resolved": "8%"}}}, "density_g_per_cm3": {"mean": 2.763, "standard_error": 0.008}, "atoms_per_nm3": {"mean": 72.856, "standard_error": 0.211}, "mean_coordination": {"mean": 4.348, "standard_error": 0.007}, "formation_energy_ev_per_atom": {"mean": -2.947, "standard_error": 0.011}, "r2scan_gap_ev": {"mean": 4.308, "standard_error": 0.154}, "hse06_gap_ev": {"mean": 5.324, "standard_error": 0.163}, "each_glass_density_g_per_cm3": [2.747, 2.795, 2.769, 2.795, 2.71, 2.728, 2.753, 2.743, 2.717, 2.779, 2.758, 2.749, 2.825, 2.757, 2.799, 2.781], "neighbours": {"Al": {"O": {"number": 3.922, "distance_angstrom": 1.795}, "N": {"number": 0.247, "distance_angstrom": 1.873}}, "Si": {"O": {"number": 3.705, "distance_angstrom": 1.632}, "N": {"number": 0.298, "distance_angstrom": 1.71}}, "Y": {"O": {"number": 6.295, "distance_angstrom": 2.396}, "N": {"number": 0.223, "distance_angstrom": 2.433}}}, "small_cells": {"asked": 6, "relaxed": 6, "with_hse06": 6, "whose_relaxation_ended_early": 0, "with_crystalline_order": 0}, "run_times": ["a learned potential's quench at 7 K/ps in LAMMPS, 4 melts to a run, 4 runs (401 atoms): 3,247 to 4,013 s each on 4 vCPUs (AMD EPYC, Intel Xeon).", "a learned potential's quench of 6 small cells in LAMMPS (80 atoms): 170 s on 4 vCPUs (AMD EPYC).", "r²SCAN relaxation, 6 runs (78 to 80 atoms): 29 to 60 s each on 16 vCPUs (AMD EPYC, Intel Xeon).", "r²SCAN single point, 6 runs (78 to 80 atoms): 8 to 23 s each on 16 vCPUs (Intel Xeon).", "HSE06 single point, 6 runs (78 to 80 atoms): 16 to 35 s each on 16 vCPUs (AMD EPYC, Intel Xeon)."]}